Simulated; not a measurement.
{"formula": "Cs2NbBr6", "space_group": "Fm-3m", "property": "band gap", "method": {"name": "HSE06, without phonons or spin–orbit coupling", "program": "dft", "known_error": "In our one test on a magnet of a 4d or 5d metal HSE06's gap was about 2 eV wider than the measured one, and in 44 magnetic insulators of 3d metals it missed by 0.7 eV on average."}, "notes": ["The least direct gap is taken within one spin.", "HSE06's band edges were sought on its k-mesh, at points where the ground state's bands lie at or near their edges, and where its own levels pointed to a narrower gap. So a place that symmetry doesn't fix is usually taken from those bands, and is only rough.", "An atomic sphere holds only a third to three quarters of a 4d or 5d ion's spin.", "Coordinates of k are in the reciprocal axes of the conventional cell.", "The remaining notes are on the crystal's structure and ground state.", "r²SCAN+rVV10 can choose the wrong magnetic order, or give one to a crystal that really has none."], "caution": "The crystal's structure or ground state is in some doubt; see the notes after the results.", "structure": {"cell": {"a": 10.69}, "sites": [["Cs", "8c", 0.25, 0.25, 0.25], ["Nb", "4a", 0, 0, 0], ["Br", "24e", 0.2417, 0, 0]], "relaxed_in": "r²SCAN+rVV10", "starting_structure": "a calculated one, made by putting other elements into a structure from the Materials Project or the Crystallography Open Database and relaxing it with the learned potential PET-OMat"}, "values": {"band_gap_eV": 1.43, "gap_type": "indirect", "valence_top_at": "near k = (0.93, 0.5, 0.06)", "conduction_bottom_at": "Γ", "least_direct_gap_eV": 1.59, "least_direct_gap_at": "near k = (0.59, 0.28, 0.28)", "sizes_of_the_largest_moments_within_atomic_spheres_μB": {"Nb": 0.7}}, "ground_state": {"method": "r²SCAN+rVV10", "program": "dft", "energy_above_hull_meV_per_atom": 0, "band_gap_eV": 0.35, "magnetic_order": "ferromagnetic"}, "notes_on_the_results": {"notes": ["Both edges belong to the majority spin.", "The remaining notes are on the crystal's structure and ground state.", "A distortion to a lower symmetry strains the crystal by up to 0.6% and shifts atoms by up to 0.01 Å, which is averaged out in the structure that is given."]}, "run_times": {"this_property": ["HSE06 single point with band energies (9 atoms, 3×3×3 k-mesh, bands at 5 k-points, spin-polarised): 37 s on 16 vCPUs (Intel Xeon)."]}}